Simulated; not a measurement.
{"formula": "FePt", "space_group": "P4/mmm", "property": "the formation energy and the cohesive energy", "method": {"name": "the RPA on formation and cohesion, starting from the crystal as relaxed in r²SCAN", "program": "VASP 6.6.1", "as_run": ["VASP calculated the energy by the RPA, with exact exchange, on r²SCAN's orbitals, for the structure that r²SCAN relaxed, and moved no atom."], "by_quantity": ["formation energy, cohesive energy: RPA"], "in_general": "Exact exchange plus correlation in the random-phase approximation (RPA), on r²SCAN's orbitals, for the relaxed crystal, its elements and most free atoms, without vibrations. It takes metals and magnets. In our tests it missed 41 measured formation enthalpies by 0.05 eV per atom on average, and r²SCAN by 0.07. Twelve light insulators' cohesive energies were 0.1 to 0.4 eV per atom below the measurements in Goldzak et al. (2022). VASP gives the exchange and correlation energies. In a second check, our DFT code repeats them for the crystal and most elements, but no free atom. Our own scripts combine and extrapolate runs with several cutoffs, k-meshes, boxes and frozen cores.", "caveats": ["In our two tests on magnetic alloys the RPA was no surer than r²SCAN: both came within 0.02 eV per atom of CoPt's measured formation enthalpy, and bound FePt about 0.1 too strongly.", "The error is judged from the changes with the k-mesh and from tests against a second program. The cohesive energy's error also has an allowance for the free atoms, which is largest, and partly a guess, for an open d shell. Both errors leave out the RPA's own error.", "The RPA's orbitals, r²SCAN's and not PBEsol's, were chosen here partly because they matched measured energies and volumes slightly better, in tests that may have included this crystal."]}, "notes": ["VASP calculated the energy by the RPA, with exact exchange, on r²SCAN's orbitals, for the structure that r²SCAN relaxed, and moved no atom.", "In our two tests on magnetic alloys the RPA was no surer than r²SCAN: both came within 0.02 eV per atom of CoPt's measured formation enthalpy, and bound FePt about 0.1 too strongly.", "The energy of FePt is raised by an estimated 0.01 eV per atom, in step with its pure elements' when their magnetism is taken from PBEsol's orbitals, which give truer moments.", "Each code has its own such shift, which cancels in a formation energy as far as the atoms keep their elements' moments.", "The error is judged from the changes with the k-mesh and from tests against a second program. The cohesive energy's error also has an allowance for the free atoms, which is largest, and partly a guess, for an open d shell. Both errors leave out the RPA's own error. The calculations went as far as 196 k-points for FePt."], "values": {"formation_energy_by_the_RPA_in_eV_per_atom": -0.36, "cohesive_energy_by_the_RPA_in_eV_per_atom": 5.26}, "structure": {"cell": {"a": 2.732, "c": 3.726}, "sites": [["Fe", "1a", 0, 0, 0], ["Pt", "1d", 0.5, 0.5, 0.5]], "relaxed_in": "r²SCAN", "starting_structure": "a measured one from the Crystallography Open Database"}, "notes_on_the_results": {"notes": ["Formation energy by the RPA: −0.36 ± 0.05 eV per atom, from ferromagnetic bcc Fe (space group Im-3m) and fcc Pt (space group Fm-3m), whose energies were found beforehand. r²SCAN makes the moments of metallic Fe too large, so the magnetic part of its energy is the RPA's on PBEsol's orbitals, which in VASP raises the metal's energy by 0.03 eV for each Fe atom. Solid Fe and Pt are as r²SCAN+rVV10 relaxed them.", "r²SCAN itself gives a formation energy of −0.341 eV per atom.", "Cohesive energy by the RPA: 5.26 ± 0.33 eV per atom, from free atoms, without zero-point motion. For comparison, it gives 4.2 ± 0.6 for ferromagnetic bcc Fe and 5.6 ± 0.3 for fcc Pt, in eV per atom.", "r²SCAN itself gives a cohesive energy of 5.51 eV per atom. All of these leave out spin–orbit coupling, which lowers a free atom of Pt, whose shell is open. That alone would make a measured cohesive energy lower, by up to about 0.30 eV per atom.", "FePt was run with spin, in the magnetic order that it was relaxed in, and r²SCAN's orbitals give it up to 3.2 μB on an atom."], "on_the_method": {"uncertainty_of_the_calculation": {"formation energy": "0.05 eV per atom", "cohesive energy": "0.33 eV per atom"}}}, "run_times": {"this_calculation": ["Choice of k-meshes: 1 s on 4 vCPUs (AMD EPYC).", "VASP, r²SCAN ground state, 2 runs (2 atoms, spin-polarised): 18 s (36 k-points) and 9.1 min (10,368 k-points) on 16 vCPUs.", "VASP, RPA@r²SCAN total energy with its ground state (2 atoms, 36 k-points, 460 eV cutoff, all bands, 307 eV response cutoff, spin-polarised): 2.9 min on 16 vCPUs (AMD EPYC).", "VASP, RPA@r²SCAN total energy at reduced cutoffs with its ground state, 3 runs (2 atoms, 380 eV cutoff, bands to 220 eV, 150 eV response cutoff, spin-polarised): from 65 s (36 k-points) to 7.1 min (196 k-points) on 16 vCPUs, summing to 11 min.", "Together these used 6.2 vCPU-hours."]}}